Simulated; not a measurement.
{"formula": "KV2SbO8", "space_group": "C2/m", "property": "band gap", "method": {"name": "HSE06, without phonons or spin–orbit coupling, but for the values that name the coupling", "program": "dft"}, "notes": ["HSE06's band edges were sought on its k-mesh, at points where the ground state's bands lie at or near their edges, and where its own levels pointed to a narrower gap. So a place that symmetry doesn't fix is usually taken from those bands, and is only rough.", "The change that spin–orbit coupling makes to the gap is from HSE06 made self-consistent with it.", "Coordinates of k are in the reciprocal axes of the conventional cell."], "structure": {"cell": {"a": 8.741, "b": 5.643, "c": 7.747, "beta": 93.69}, "sites": [["K", "2a", 0, 0, 0], ["V", "4i", 0.3715, 0, 0.7047], ["Sb", "2c", 0, 0, 0.5], ["O", "4i", 0.224, 0, 0.5466], ["O", "4i", 0.3117, 0, 0.8965], ["O", "8j", 0.0181, 0.2412, 0.3185]], "relaxed_in": "r²SCAN", "starting_structure": "a calculated one from the Alexandria database"}, "values": {"band_gap_eV": 4.34, "gap_type": "indirect", "valence_top_at": "zone-boundary point k = (0, 0, 0.5)", "conduction_bottom_at": "near k = (0.01, 0.59, 0.13)", "least_direct_gap_eV": 4.65, "least_direct_gap_at": "near k = (1, 0.28, 0)", "band_gap_with_spin_orbit_eV": 4.35, "least_direct_gap_with_spin_orbit_eV": 4.65}, "ground_state": {"method": "r²SCAN", "program": "dft", "energy_above_hull_meV_per_atom": 0, "band_gap_eV": 3.17, "band_gap_with_spin_orbit_eV": 3.17, "magnetic_order": "none"}, "notes_on_the_results": {"on_the_method": {"known_error": "In our tests on 35 oxides of early transition metals to which it gave over 4 eV, HSE06's gap was always wider than the measured one, mostly an edge of absorption, by 1.0 eV on average."}}, "run_times": {"this_property": ["HSE06 single point with band energies, 2 runs (12 atoms): 15 s (24 k-points, bands at 2 k-points) and 27 s (30 k-points, bands at 7 k-points) on 16 vCPUs (Intel Xeon).", "HSE06+SOC single point with band energies (12 atoms, 24 k-points, bands at 2 k-points): 2.0 min on 16 vCPUs (Intel Xeon).", "Together these used 43 vCPU-minutes."]}}